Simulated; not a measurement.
{"formula": "Mo2Se3S", "space_group": "P-6m2", "property": "point defect", "of": {"defect": "Se vacancy", "site": ["Se", "2g", 0, 0, 0.3102]}, "method": {"name": "DD-RSH-CAM supercell at one k-point, with the atoms held where r²SCAN+rVV10 left them after a search in PBEsol, and corrected for its size", "program": "VASP 6.6.1, with our DFT code for the band gap and the permittivities, and pydefect 0.10.1 for the correction", "known_error": "Seven anion vacancies' levels were 0.2 eV from measured ones on average."}, "notes": ["VASP then ran DD-RSH-CAM on one of the defect's structures and on the perfect cell, with the atoms held. Those are the states that were stable in r²SCAN or might become so, and the hybrid hasn't tested any other charge. The valence-band top is the perfect cell's highest level, moved by r²SCAN's step from its k-point to the true top, and the gap of 0.8 eV is DD-RSH-CAM's by our DFT code. DD-RSH-CAM's share of exact exchange falls from 100% at short range to 8% at long range, which is the inverse of the crystal's electronic permittivity, and is half way between at 0.4 Å. Where a band edge is made of d levels whose shell isn't full, DD-RSH-CAM's gap can be far too wide: by 1 to 3 eV in the monoxides from MnO to NiO (Liu et al., 2020, J. Phys.: Condens. Matter 32, 015502). In our tests it is 0.7 eV too wide in TiO₂, whose shell is empty, and in LiCoO₂, whose cobalt has no moment, it is 6.5 eV where HSE06 gives 4.2."], "caution": "Some of these results are doubtful; see the notes after them.", "values": {"host_band_gap_eV": 0.77, "stable_charges": [0], "further_charges_may_be_stable": true, "transition_levels": []}, "structure": {"cell": {"a": 3.27, "c": 25.868}, "sites": [["Mo", "1a", 0, 0, 0], ["Mo", "1b", 0, 0, 0.5], ["Mo", "2h", "1/3", "2/3", 0.2456], ["Se", "2g", 0, 0, 0.1811], ["Se", "2g", 0, 0, 0.3102], ["Se", "2h", "1/3", "2/3", 0.4355], ["S", "2h", "1/3", "2/3", 0.059]], "relaxed_in": "r²SCAN+rVV10", "starting_structure": "a calculated one from the Alexandria database"}, "ground_state": {"method": "r²SCAN+rVV10", "program": "our DFT code", "energy_above_hull_meV_per_atom": 9, "magnetic_order": "none"}, "notes_on_the_results": {"notes": ["Charges from +2 to 0 were calculated, in a supercell of 108 atoms whose images lie 9.8 Å apart. There, at one mean-value k-point, away from Γ, VASP relaxed seven defect structures with PBEsol, and then, with r²SCAN+rVV10, the best at each charge that the defect held. A relaxation stops, often at its first step in the second functional, once it is predicted to gain under 4 meV more in the first or 8 meV in the second, and that gain is counted. One that runs out of steps may have up to 50 meV left. The size correction (after Kumagai and Oba) uses a static permittivity taken as 6.6 to 16.1 by axis. In our DFT code's perturbation theory with r²SCAN a polar vibration is too near zero in frequency to fix the permittivity, and that vibration is taken as real and very soft. Of three sites it is on the one that is lowest at a charge of +2, by 0.01 and 0.02 eV in PBEsol. Its other charges were started only there, and on another site its levels may differ.", "The defect is neutral at every Fermi level, with no level found in the gap. No positive state was found to be stable in the gap. No negative state was found to be stable in the gap.", "Counting from the valence-band top, the study from r²SCAN+rVV10's energies, in HSE06's gap of 0.7 eV, has no level in the gap.", "At a charge of 0, its 3 nearest Mo (at first 2.52 Å away) move about 0.05 Å inwards.", "No run was made at a negative charge, since the search stops where PBEsol shows no level of the defect's own for more electrons, so such a state isn't ruled out.", "The remaining notes are on the crystal's structure and ground state.", "The crystal's relaxation began in space group P3m1 with 12 atoms in the primitive cell, and ended within 0.03 Å of the higher symmetry of space group P-6m2.", "In r²SCAN+rVV10, a gap as narrow as this crystal's is often half the real one, or less."]}, "run_times": {"this_property": ["Our DFT code, r²SCAN DFPT permittivity and Born charges with their ground state (12 atoms, 288 k-points, further k-points of its own for the field's response): 52 s on 16 vCPUs (AMD EPYC).", "Our DFT code, RPA@r²SCAN dielectric matrix at one q-point with its ground state (12 atoms, 9 k-points, 1,000 empty bands, 150 eV screening cutoff): 63 s on 16 vCPUs (AMD EPYC).", "Our DFT code, DD-RSH-CAM single point, 2 runs (12 atoms, 128 k-points): 1.9 to 2.5 min each on 16 vCPUs (AMD EPYC).", "Our DFT code, DD-RSH-CAM's screened stand-in single point with band energies (12 atoms, 128 k-points, bands at 1 k-point): 2.7 min on 16 vCPUs (AMD EPYC).", "Our DFT code, r²SCAN single point, 2 runs (12 atoms): 7 s (49 k-points) and 17 s (288 k-points) on 4 vCPUs (AMD EPYC).", "Our DFT code, r²SCAN single point with band energies (12 atoms, 200 k-points, bands at 79 k-points): 16 s on 16 vCPUs (AMD EPYC).", "Our DFT code, r²SCAN single point with band energies, 2 runs (12 atoms): 17 s (162 k-points, bands at 4 k-points) and 21 s (200 k-points, bands at 27 k-points) on 4 vCPUs (AMD EPYC).", "Our DFT code, HSE06 single point with band energies (12 atoms, 128 k-points, bands at 1 k-point): 90 s on 16 vCPUs (AMD EPYC).", "Our DFT code, HSE06 single point (12 atoms, 128 k-points): 58 s on 16 vCPUs (AMD EPYC).", "Our DFT code, r²SCAN DFPT Γ-point phonons, permittivity and Born charges with their ground state (12 atoms, 288 k-points, further k-points of its own for the field's response): 91 s on 16 vCPUs (AMD EPYC).", "pydefect, finite-size charge corrections, 5 runs: 2 to 4 s each on 4 vCPUs, summing to 16 s.", "Its runs, timed or not, include those on the perfect crystal, and the semilocal search for the defect's structures."]}}